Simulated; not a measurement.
{"formula": "Sc3CoIn3Ge2", "space_group": "P-62m", "property": "Bader charges", "method": {"name": "r²SCAN, with Bader's analysis of the density", "program": "our DFT code", "known_error": "In our tests on over 100 crystals, our DFT code's and VASP's mean charges of an element differed by 0.01 e in the median, and by about 0.3 e at most, in perchlorates, where our DFT code's match a calculation with all the electrons."}, "notes": ["A Bader charge is not an oxidation state: in a salt it's usually smaller, and in an alloy it also counts how the atoms share the space.", "Our own script averages the atoms' charges, and gives any maximum of the density on a bond between two like atoms of a non-metal or metalloid to those atoms.", "Electrons between the atoms, as in an electride, count as an atom's unless the density has a maximum there.", "The remaining notes are on the crystal's structure and ground state.", "r²SCAN puts the magnetic metals Cr, Fe and Co too low in energy beside many of their compounds, so one that has been made can seem unstable, most of all where that element is among its competing phases."], "caution": "The crystal's structure or ground state is in some doubt; see the notes after the results.", "structure": {"cell": {"a": 7.049, "c": 4.029}, "sites": [["Sc", "3f", 0.397, 0, 0], ["Co", "1a", 0, 0, 0], ["In", "3g", 0.755, 0, 0.5], ["Ge", "2d", "1/3", "2/3", 0.5]], "relaxed_in": "r²SCAN", "starting_structure": "a calculated one from the Alexandria database"}, "values": {"mean_charges_e": {"Sc": 1.5, "Co": -0.97, "In": -0.15, "Ge": -1.54}, "mean_basin_volumes_Å3": {"Sc": 12.4, "Co": 17.4, "In": 21.7, "Ge": 26.9}}, "ground_state": {"method": "r²SCAN", "program": "our DFT code", "energy_above_hull_meV_per_atom": 76, "magnetic_order": "antiferromagnetic"}, "notes_on_the_results": {"notes": ["The remaining notes are on the crystal's structure and ground state.", "Only some starts reach its moments, and DFT often gives such a metal moments that the real one lacks, so this one's may not be real."]}, "run_times": {"this_property": ["Our DFT code, r²SCAN single point with Bader charges (18 atoms, 294 k-points, spin-polarised): 72 s on 16 vCPUs (Intel Xeon)."]}}